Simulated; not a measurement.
{"formula": "MnSc2O4", "space_group": "Fd-3m", "property": "dielectric response", "method": {"name": "r²SCAN+U (U = 1.7 eV on Mn) finite displacements for the vibrations and the Born charges, by forces and Berry phases, and HSE06 perturbation theory for the electronic permittivity, at 0 K, in its magnetic order", "program": "dft", "known_error": "In our tests of this method on magnetic insulators in which HSE06 gave a value, most of them with a U, the electronic permittivity was typically 5% from the measured one (12 crystals, whose mean errors reached 10%), and the static one typically 7% (15, many measured at room temperature, whose mean errors reached 21%)."}, "notes": ["Perturbation theory here doesn't take r²SCAN with spin, so the electronic permittivity is HSE06's, on the same structure.", "The indices and the reflectance, at normal incidence, hold well below the gap and above the vibrations, and the polarisability is by Clausius and Mossotti's relation.", "Tensors have x along a and y in the plane of a and b, and a Born tensor is that of the atom at its site's listed position, with a row for each direction of the field.", "The listed frequencies are harmonic, at Γ and transverse, with each degenerate set given once. Stability away from Γ wasn't calculated.", "The remaining notes are on the crystal's structure and ground state.", "In our tests on oxides of divalent Mn or Ni, the gap in r²SCAN with a U was mostly too narrow, by up to 1.8 eV.", "r²SCAN+U can choose the wrong magnetic order, or give one to a crystal that really has none."], "values": {"static_permittivity": 14.7, "electronic_permittivity": 3.83, "ionic_permittivity": 10.9, "refractive_index": 1.96, "principal_refractive_indices": [1.958, 1.958, 1.958], "birefringence": 0.0, "reflectance_below_the_gap": 0.105, "electronic_polarisability_Å3_per_formula_unit": 10.0, "static_permittivity_tensor": [[14.7, 0, 0], [0, 14.7, 0], [0, 0, 14.7]], "electronic_permittivity_tensor": [[3.83, 0, 0], [0, 3.83, 0], [0, 0, 3.83]], "born_charges_e": [{"site": "Mn", "mean": 2.34}, {"site": "Sc", "mean": 3.67, "tensor": [[3.67, 0.52, 0.52], [0.52, 3.67, 0.52], [0.52, 0.52, 3.67]]}, {"site": "O", "mean": -2.42, "tensor": [[-2.42, -0.05, -0.05], [-0.05, -2.42, -0.05], [-0.05, -0.05, -2.42]]}], "infrared_active_frequencies_cm-1": [189, 323, 381, 488], "permittivity_that_each_adds": [0.55, 9.23, 0.03, 1.07], "other_optical_frequencies_cm-1": [129, 183, 265, 347, 360, 383, 437, 445, 510, 558, 573, 629], "highest_polar_longitudinal_frequency_cm-1": 684}, "structure": {"origin_choice": 2, "cell": {"a": 8.842}, "sites": [["Mn", "8a", 0.125, 0.125, 0.125], ["Sc", "16d", 0.5, 0.5, 0.5], ["O", "32e", 0.2614, 0.2614, 0.2614]], "relaxed_in": "r²SCAN+U (U = 1.7 eV on Mn)", "starting_structure": "a calculated one from the Open Quantum Materials Database"}, "ground_state": {"method": "r²SCAN+U", "program": "dft", "energy_above_hull_meV_per_atom": 0, "magnetic_order": "antiferromagnetic"}, "notes_on_the_results": {"notes": ["Of the 10.9 that the ions add to the mean permittivity, 9.23 comes from the vibration at 323 cm⁻¹ (kinetic energy 52% O and 46% Sc) and 1.07 from that at 488 cm⁻¹ (59% O and 41% Sc). The lowest vibration that adds 0.1 or more is at 189 cm⁻¹ (61% Mn, 26% Sc and 13% O), and adds 0.55. The polar vibrations' mean frequency, weighted by what each adds and taken over inverse squares, is 317 cm⁻¹.", "The lowest optical vibration's kinetic energy is 87% Sc and 13% O, and the highest one's 100% O.", "The structure's symmetry forbids piezoelectricity.", "For comparison, the crystal was relaxed again and calculated wholly in PBEsol, with a U of 3.9 eV on Mn. Its volume there is 1.0% smaller. Its gap on the k-mesh is then 3.34 eV. That gives a mean electronic permittivity of 4.45 and a static one of 16.2, with the lowest vibration at 123 cm⁻¹. That relaxation, and any run in PBEsol with phonons or Berry phases, count in this record's times, but not in its values."]}, "run_times": {"this_property": ["r²SCAN+U finite-difference Γ-point phonons with their ground state (14 atoms, 4×4×4 k-mesh, spin-polarised): 57 s on 16 vCPUs (AMD EPYC).", "r²SCAN+U single point with Berry-phase polarisation, 5 runs (14 atoms, 4×4×4 k-mesh, spin-polarised): 13 to 25 s each on 4 vCPUs (AMD EPYC), summing to 1.8 min.", "HSE06 single point (14 atoms, 16 k-points, spin-polarised): 12 s on 16 vCPUs (AMD EPYC).", "HSE06 DFPT permittivity and Born charges with their ground state (14 atoms, 16 k-points, further k-points of its own for the field's response, spin-polarised): 2.0 min on 16 vCPUs (AMD EPYC).", "PBEsol+U single point, 2 runs (14 atoms, spin-polarised): 11 s (4×4×4 k-mesh) and 14 s (6×6×6 k-mesh) on 4 vCPUs (Intel Xeon).", "PBEsol+U relaxation (14 atoms, 4×4×4 k-mesh, spin-polarised, 5 steps): 13 s on 4 vCPUs (AMD EPYC).", "PBEsol+U single point with band energies, 2 runs (14 atoms, 6×6×6 k-mesh, spin-polarised): 12 s (bands at 9 k-points) and 20 s (bands at 32 k-points) on 4 vCPUs (Intel Xeon).", "PBEsol+U DFPT Γ-point phonons, permittivity and Born charges with their ground state (14 atoms, 4×4×4 k-mesh, further k-points of its own for the field's response, spin-polarised): 42 s on 16 vCPUs (AMD EPYC).", "Together these used 74 vCPU-minutes."]}}